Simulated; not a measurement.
{"subject": "A step of wet etching: the Si–O bond of Si(CH₃)₂(OH)–OSiH₃, attacked in water by HO₂⁻, keeping its O–O bond, with 3 further water molecules", "context": "The cluster is a free molecule that stands for one site of a low-k organosilicate, with no lattice to hold it. The etchant is met in the SC-1 clean. Clusters and etchants are crossed systematically, so this needn't be a workable etch, and one step's rate isn't a film's etch rate.", "cluster_smiles": "C[Si:1](C)(O)[O:2][SiH3]", "etchant_smiles": "[O-:3]O", "numbered_atoms": "1 is the centre, 2 leaves it, and 3 or an atom like it attacks. Protons on N, O, S and halogens are free to move, so the names are of the starting forms.", "total_charge": -1, "method": {"search": "A learned potential (OrbMol-v2), with a correction for the solvent that we fitted to DFT, searched at random for the complexes, intermediates and saddles, with protons passing directly or by way of the other molecules. It kept only paths on which the named etchant breaks the named bond, though a water may bind the centre too, and which leave the cluster's other bonds whole. So an attack by another of the molecules, on another bond or on a capping group may be faster. Most of that search ran on a quicker network that we taught to copy the potential, which then refined the lowest. All structures are closed shells, so no path by way of radicals, or of the solid's own electrons and holes, was searched.", "structures_and_vibrations": "B3LYP-D4 in PySCF, in a C-PCM continuum of water with SMD's radii (but at least 2 Å for metals), then converged the lowest candidates, followed each saddle downhill to both its ends by relaxations in short steps, and gave the vibrations, by differences of its forces. Its basis is def2-SVP on H to F, and def2-TZVP on heavier atoms without the main groups' f functions, with diffuse functions on N, chalcogens and halogens. Every structure, vibration and energy here is from DFT or beyond. ", "energies": "Final energies are single points by PySCF, in the def2-TZVPD basis with density fitting, in SMD's continuum of water at 25 °C, with SMD18's radii for Br and I and at least 2 Å for each metal. Elements past Kr have def2's scalar-relativistic core potentials, and there is no other relativity, no spin–orbit coupling and no counterpoise correction. The second continuum is C-PCM, with 1.2 times the van der Waals radii (1.32 Å for H, and at least 2.4 Å for metals) and no surface tensions. The values in a vacuum are on the same structures. There most ions with two or more negative charges don't bind their last electrons, which only the basis holds in. CCSD(T) is a composite estimate of its basis limit in a vacuum, with ωB97M-V's solvation energy added: Hartree–Fock in quadruple zeta, MP2's correlation extrapolated from triple and quadruple zeta (both by PySCF), and Psi4's DLPNO-CCSD(T) less its local MP2 in triple zeta, with its normal cut-offs, but for a tight one on pairs and looser ones on triples. The bases are jun-cc-pV(n+d)Z for H, B to F and Al to Cl, cc-pwCVnZ for the d block, and aug-cc-pwCVnZ less its highest diffuse shell for the heavier p block, with core potentials from Cu on. The d block's outer cores and the heavier p block's d shells are correlated, and other cores are frozen. On 14 small reactions of ours, the local approximation was 0.014 eV (0.6% of their mean size) from canonical CCSD(T) on average, and at most 0.04 eV (3%), and bound every complex a little too weakly.", "charges_and_bond_orders": "Charges, Wiberg's bond orders (both in intrinsic atomic orbitals) and frontier levels are ωB97M-V's in SMD. Atoms are numbered by their lines in that point's own structure, and angles are in degrees.", "free_energies": "A free energy adds to each method's energy the zero-point and thermal terms of a rigid rotor and harmonic oscillator, with Grimme's free-rotor entropy for soft modes, at 1 mol/L. Each state is the lowest arrangement that was found for it, with no symmetry number or entropy of conformers, so values are for one bond. Changes of conformer and of hydrogen bonds, the moves of protons away from an intermediate's centre or within the reactants' and products' complexes, and a metal's uptake of water are all taken to be fast.", "barriers_and_rates": "The barrier is the largest rise in free energy along the path, from the separate reactants, their complex, or any intermediate that is reached before that rise's top. B3LYP-D4, with estimated thermal terms, judges which minima off the path are so reached. But where such a minimum seemed deep enough to raise the barrier, and its way in lay within about 30 kJ/mol of that top, ωB97M-V at 25 °C settles it for all methods. Every method's barrier is along the path that is lowest by ωB97M-V, which needn't be its own lowest. Rates are Eyring's, with no tunnelling or recrossing. The continuum is that of pure water at 25 °C at every temperature, which is a rough stand-in for a hot or concentrated bath, and its own entropy is counted in the energy. Bringing molecules together costs a gas's entropy here, so a barrier from the separate reactants probably grows too fast with temperature, by roughly 15 kJ/mol in 100 K, and these rates give no reliable activation energy."}, "known_errors": "These calculations missed their check against measurements, in every method. On 31 measured rates of molecules in water, ωB97M-V's barriers are 13 kJ/mol (17%) off on average, which is over a hundredfold in rate. It orders 49 of 53 clearly different pairs of molecules' rates rightly, but its differences are about as far off as the measured ones are large. Against 19 etch rates of Si, Ge and their compounds, each taken as one site's barrier, it's 27 kJ/mol (30%) off, and orders only 16 of 21 clear pairs rightly, so it doesn't predict selectivities. Its 22 activation energies are 30 kJ/mol (51%) too low on average. No molecule tested an oxidation, fluoride's attack on Si, or any bond of Si or Ge but Si–O, and nothing tested HfO₂, ZrO₂, a low-k film or any III–V compound but AlN. For Si–O bonds, ωB97M-V's barriers are 13 kJ/mol (19%) too high on average for four methylsiloxanes with H₃O⁺ and OH⁻, but 30 (30%) too low against six etch rates of silica. In our own tests, three new searches in place of the one, with an earlier and less thorough way of following them up, moved 102 barriers by 4 kJ/mol (6%) on average, 13 of them by over 10, and by at most 26. Converging and vibrating the structures again in a triple-zeta basis on every atom moved 21 smaller cases' barriers by 1.2 kJ/mol (1.4%) on average, and by at most 4. The forces leave out the grid's response. Adding it, on a finer grid, moved 34 structures' free energies by 0.3 kJ/mol on average (0.4% of a typical barrier), and by at most 3.", "separate_reactants": {"about": "The zero of every level is the cluster alone at 1 mol/L, and the etchant together with its waters at 1 mol/L, each in the continuum. The etchant's waters are arranged as in a further search, for forms with fewer hydrogen bonds, whose softer vibrations lower the free energy. ", "cluster": {"centre": "Si2", "centre's_charge": 1.73, "centre's_neighbours": [{"atoms": "Si2–O5", "group": "O(Si), which leaves", "length_ang": 1.656, "bond_order": 0.71, "charge": -1.01, "hydrogen_bonds_accepted": 0}, {"atoms": "Si2–C1", "group": "CH₃", "length_ang": 1.851, "bond_order": 0.82, "charge": -0.93, "angle_from_the_leaving_atom": 110}, {"atoms": "Si2–C3", "group": "CH₃", "length_ang": 1.852, "bond_order": 0.81, "charge": -0.93, "angle_from_the_leaving_atom": 107}, {"atoms": "Si2–O4", "group": "OH", "length_ang": 1.665, "bond_order": 0.75, "charge": -0.91, "hydrogen_bonds_accepted": 0, "angle_from_the_leaving_atom": 109}], "highest_filled_eV": -10.404, "lowest_empty_eV": 0.868}, "etchant_with_its_waters": {"molecules": "HO₂⁻ + 3 H₂O", "highest_filled_eV": -8.871, "imaginary_modes_counted_as_real_per_cm": ["54i"]}}, "mechanism": "associative: the centre takes a new group, and the bond breaks afterwards", "lowest_path_found": [{"point": "the reactants' complex", "molecules": "Si₂C₂H₉O₂⁻ + H₂O₂ + 3 H₂O", "free_energy_at_25_C_kJ_per_mol": {"ωB97M-V": 10.3, "PBE0-D3(BJ)": 6.1, "r²SCAN-D4": 3.4, "LC-ωPBE-D3(BJ)": 12.0, "ωB97M-V in C-PCM": 7.2}, "energy_without_thermal_terms_by_ωB97M-V_kJ_per_mol": -59.3, "centre": "Si2", "centre's_charge": 1.69, "centre's_neighbours": [{"atoms": "Si2–O5", "group": "O(Si), which leaves", "length_ang": 1.677, "bond_order": 0.67, "charge": -1.02, "hydrogen_bonds_accepted": 0}, {"atoms": "Si2–C1", "group": "CH₃", "length_ang": 1.868, "bond_order": 0.78, "charge": -0.93, "angle_from_the_leaving_atom": 107}, {"atoms": "Si2–C3", "group": "CH₃", "length_ang": 1.866, "bond_order": 0.79, "charge": -0.93, "angle_from_the_leaving_atom": 105}, {"atoms": "Si2–O4", "group": "O", "length_ang": 1.616, "bond_order": 0.89, "charge": -1.01, "hydrogen_bonds_accepted": 3, "angle_from_the_leaving_atom": 110}], "imaginary_modes_counted_as_real_per_cm": ["16i"]}, {"point": "saddle 1", "what": "Between the two ends of its descents, Si2–O7 forms.", "unstable_mode_per_cm": "72i", "that_mode_mostly_changes": ["Si2–O7"], "free_energy_at_25_C_kJ_per_mol": {"ωB97M-V": 52.8, "PBE0-D3(BJ)": 59.9, "r²SCAN-D4": 51.9, "LC-ωPBE-D3(BJ)": 62.6, "ωB97M-V in C-PCM": 50.0}, "energy_without_thermal_terms_by_ωB97M-V_kJ_per_mol": -26.0, "centre": "Si2", "centre's_charge": 1.67, "centre's_neighbours": [{"atoms": "Si2–O5", "group": "O(Si), which leaves", "length_ang": 1.718, "bond_order": 0.61, "charge": -1.03, "hydrogen_bonds_accepted": 0}, {"atoms": "Si2–C1", "group": "CH₃", "length_ang": 1.871, "bond_order": 0.8, "charge": -0.9, "angle_from_the_leaving_atom": 102}, {"atoms": "Si2–C3", "group": "CH₃", "length_ang": 1.869, "bond_order": 0.8, "charge": -0.9, "angle_from_the_leaving_atom": 97}, {"atoms": "Si2–O4", "group": "OH", "length_ang": 1.688, "bond_order": 0.71, "charge": -0.88, "hydrogen_bonds_accepted": 1, "angle_from_the_leaving_atom": 95}, {"atoms": "Si2–O7", "group": "O(O)", "length_ang": 2.305, "bond_order": 0.21, "charge": -0.52, "hydrogen_bonds_accepted": 2, "angle_from_the_leaving_atom": 172}]}, {"point": "intermediate 1", "what": "an adduct", "molecules": "Si₂C₂H₁₁O₄⁻ + 3 H₂O", "free_energy_at_25_C_kJ_per_mol": {"ωB97M-V": 46.2, "PBE0-D3(BJ)": 53.7, "r²SCAN-D4": 45.2, "LC-ωPBE-D3(BJ)": 55.6, "ωB97M-V in C-PCM": 41.0}, "energy_without_thermal_terms_by_ωB97M-V_kJ_per_mol": -39.0, "centre": "Si2", "centre's_charge": 1.64, "centre's_neighbours": [{"atoms": "Si2–O5", "group": "O(Si), which leaves", "length_ang": 1.821, "bond_order": 0.49, "charge": -1.02, "hydrogen_bonds_accepted": 1}, {"atoms": "Si2–C1", "group": "CH₃", "length_ang": 1.879, "bond_order": 0.79, "charge": -0.91, "angle_from_the_leaving_atom": 96}, {"atoms": "Si2–C3", "group": "CH₃", "length_ang": 1.887, "bond_order": 0.79, "charge": -0.89, "angle_from_the_leaving_atom": 92}, {"atoms": "Si2–O4", "group": "OH", "length_ang": 1.723, "bond_order": 0.65, "charge": -0.86, "hydrogen_bonds_accepted": 1, "angle_from_the_leaving_atom": 88}, {"atoms": "Si2–O7", "group": "O(O)", "length_ang": 1.885, "bond_order": 0.45, "charge": -0.54, "hydrogen_bonds_accepted": 1, "angle_from_the_leaving_atom": 168}]}, {"point": "saddle 2", "what": "Between the two ends of its descents, Si2–O5 breaks.", "unstable_mode_per_cm": "124i", "that_mode_mostly_changes": ["Si2–O5"], "free_energy_at_25_C_kJ_per_mol": {"ωB97M-V": 66.7, "PBE0-D3(BJ)": 72.8, "r²SCAN-D4": 64.0, "LC-ωPBE-D3(BJ)": 76.5, "ωB97M-V in C-PCM": 62.7}, "energy_without_thermal_terms_by_ωB97M-V_kJ_per_mol": -13.2, "centre": "Si2", "centre's_charge": 1.66, "centre's_neighbours": [{"atoms": "Si2–O5", "group": "O(Si), which leaves", "length_ang": 2.339, "bond_order": 0.2, "charge": -1.02, "hydrogen_bonds_accepted": 2}, {"atoms": "Si2–C1", "group": "CH₃", "length_ang": 1.869, "bond_order": 0.81, "charge": -0.9, "angle_from_the_leaving_atom": 83}, {"atoms": "Si2–C3", "group": "CH₃", "length_ang": 1.867, "bond_order": 0.81, "charge": -0.91, "angle_from_the_leaving_atom": 84}, {"atoms": "Si2–O4", "group": "OH", "length_ang": 1.677, "bond_order": 0.72, "charge": -0.88, "hydrogen_bonds_accepted": 1, "angle_from_the_leaving_atom": 83}, {"atoms": "Si2–O7", "group": "O(O)", "length_ang": 1.762, "bond_order": 0.59, "charge": -0.58, "hydrogen_bonds_accepted": 0, "angle_from_the_leaving_atom": 174}]}, {"point": "the products' complex", "molecules": "SiC₂H₈O₃ + SiH₃O⁻ + 3 H₂O", "free_energy_at_25_C_kJ_per_mol": {"ωB97M-V": 22.8, "PBE0-D3(BJ)": 17.7, "r²SCAN-D4": 11.1, "LC-ωPBE-D3(BJ)": 28.8, "ωB97M-V in C-PCM": 17.0}, "energy_without_thermal_terms_by_ωB97M-V_kJ_per_mol": -53.6, "centre": "Si2", "centre's_charge": 1.71, "centre's_neighbours": [{"atoms": "Si2–O5", "group": "O(Si), which leaves", "length_ang": 3.686, "bond_order": 0, "charge": -1.03, "hydrogen_bonds_accepted": 3}, {"atoms": "Si2–C1", "group": "CH₃", "length_ang": 1.856, "bond_order": 0.81, "charge": -0.93}, {"atoms": "Si2–C3", "group": "CH₃", "length_ang": 1.852, "bond_order": 0.82, "charge": -0.93}, {"atoms": "Si2–O4", "group": "OH", "length_ang": 1.635, "bond_order": 0.82, "charge": -0.94, "hydrogen_bonds_accepted": 0}, {"atoms": "Si2–O7", "group": "O(O)", "length_ang": 1.711, "bond_order": 0.64, "charge": -0.55, "hydrogen_bonds_accepted": 1}], "imaginary_modes_counted_as_real_per_cm": ["21i"]}], "barrier": {"at_25_C_kJ_per_mol": {"ωB97M-V": 66.7, "PBE0-D3(BJ)": 72.8, "r²SCAN-D4": 64.0, "LC-ωPBE-D3(BJ)": 76.5, "ωB97M-V in C-PCM": 62.7}, "range_over_the_methods_kJ_per_mol": 13.8, "that_range_as_percent_of_ωB97M-V's_barrier": 21, "by_ωB97M-V_it_runs": "from the separate reactants to saddle 2", "its_parts_by_ωB97M-V_kJ_per_mol": {"energy_in_a_vacuum": -92.8, "the_continuum": 79.6, "zero_point_energy": 16.6, "thermal_enthalpy": -5.6, "minus_T_times_entropy": 69.0}, "the_same_rise_by_the_structures'_B3LYP-D4_kJ_per_mol": 78.8}, "rates": [{"celsius": 25, "barrier_by_ωB97M-V_kJ_per_mol": 66.7, "log10_of_the_rate_per_second_with_1_mol_per_L_of_etchant": {"ωB97M-V": 1.1, "PBE0-D3(BJ)": 0.0, "r²SCAN-D4": 1.6, "LC-ωPBE-D3(BJ)": -0.6, "ωB97M-V in C-PCM": 1.8}, "log10_of_the_dilute_rate_constant_from_the_separate_reactants_by_ωB97M-V_L_per_mol_s": 1.1}, {"celsius": 80, "barrier_by_ωB97M-V_kJ_per_mol": 78.9, "log10_of_the_rate_per_second_with_1_mol_per_L_of_etchant": {"ωB97M-V": 1.2, "PBE0-D3(BJ)": 0.3, "r²SCAN-D4": 1.6, "LC-ωPBE-D3(BJ)": -0.2, "ωB97M-V in C-PCM": 1.8}}], "net_reaction": {"about": "That bond's reaction with the neutral reagent, between separate molecules in the continuum with no explicit water, each at 1 mol/L but for water, which is pure. Against eight measured equilibria, ωB97M-V's net reactions are 28 kJ/mol (109%) too favourable for the four in which HF replaces a borate's OH, and 6 (47%) off on average for the rest.", "smiles": "C[Si](C)(O)O[SiH3] + OO >> C[Si](C)(O)OO + O[SiH3]", "free_energy_at_25_C_kJ_per_mol": {"ωB97M-V": 22.5, "PBE0-D3(BJ)": 24.5, "r²SCAN-D4": 20.0, "LC-ωPBE-D3(BJ)": 26.8, "CCSD(T)": 23.7, "ωB97M-V in C-PCM": 23.1}, "energy_without_thermal_terms_by_ωB97M-V_kJ_per_mol": 25.3}, "starts_in_the_search": 10299, "series": ["Si–OSiH₃, with OH or CH₃ on the centre, in which what changes is the number of CH₃ groups on the centre", "Si(CH₃)₂(OH)–OSiH₃ with each etchant"], "structures_ang": {"the separate cluster": ["C 1.816 -0.367 -0.385", "Si -0.008 -0.113 -0.574", "C -0.929 -1.588 -1.212", "O -0.174 1.186 -1.602", "O -0.674 0.280 0.891", "Si -0.570 1.307 2.169", "H 2.277 -0.633 -1.350", "H 2.020 -1.183 0.328", "H 2.305 0.546 -0.009", "H -0.834 -2.437 -0.515", "H -0.529 -1.900 -2.190", "H -2.001 -1.363 -1.333", "H -1.065 1.419 -1.903", "H 0.836 1.416 2.635", "H -1.414 0.773 3.263", "H -1.056 2.657 1.786"], "the reactants' complex": ["C -0.462 -1.873 -1.793", "Si 0.097 -0.169 -1.269", "C 0.362 0.935 -2.750", "O -0.921 0.495 -0.204", "O 1.613 -0.344 -0.573", "Si 2.503 -1.181 0.509", "O -2.106 -0.998 1.500", "O -1.011 -1.795 2.008", "O 0.131 0.076 3.598", "O -2.558 2.427 -0.989", "O 0.144 1.976 1.673", "H 0.253 -2.328 -2.500", "H -1.445 -1.823 -2.290", "H -0.557 -2.544 -0.925", "H 1.094 0.500 -3.450", "H 0.733 1.926 -2.438", "H -0.584 1.086 -3.296", "H -1.646 -0.413 0.789", "H 3.900 -1.273 0.012", "H 1.974 -2.557 0.699", "H 2.519 -0.495 1.825", "H -0.564 -1.166 2.639", "H 1.060 -0.151 3.757", "H 0.162 0.821 2.939", "H -1.926 1.696 -0.718", "H -2.018 3.034 -1.515", "H -0.269 1.439 0.922", "H -0.476 2.700 1.841"], "saddle 1": ["C 2.149 0.071 0.544", "Si 0.579 -0.299 -0.406", "C -0.399 -1.820 0.066", "O -0.165 1.066 -1.064", "O 1.184 -0.879 -1.906", "Si 1.583 -0.194 -3.330", "O -0.516 0.486 1.464", "O -0.527 1.946 1.490", "O 0.498 -0.303 3.772", "O -3.094 0.035 1.125", "O -2.885 0.538 -1.627", "H 2.276 -0.652 1.366", "H 2.129 1.077 0.993", "H 3.034 0.005 -0.108", "H -1.331 -1.867 -0.521", "H -0.663 -1.861 1.132", "H 0.191 -2.717 -0.182", "H -0.402 1.706 -0.363", "H 2.430 1.017 -3.152", "H 0.384 0.198 -4.118", "H 2.353 -1.183 -4.129", "H 0.339 2.172 1.872", "H 1.412 -0.548 3.569", "H 0.117 -0.009 2.890", "H -3.554 0.730 1.618", "H -2.113 0.201 1.288", "H -1.923 0.730 -1.600", "H -3.086 0.355 -0.681"], "intermediate 1": ["C 2.340 0.571 0.840", "Si 0.575 0.163 0.339", "C -0.175 -1.495 0.834", "O -0.273 1.449 -0.433", "O 0.999 -0.461 -1.319", "Si 2.259 -1.229 -1.999", "O -0.221 0.821 1.916", "O -0.123 2.268 2.056", "O -1.499 -0.960 -2.530", "O -2.847 0.268 2.106", "O -2.941 0.756 -0.668", "H 2.826 1.208 0.083", "H 2.933 -0.358 0.906", "H 2.406 1.080 1.812", "H 0.520 -2.306 0.565", "H -1.105 -1.667 0.269", "H -0.409 -1.579 1.906", "H 0.004 1.559 -1.354", "H 2.777 -2.334 -1.143", "H 3.399 -0.310 -2.272", "H 1.829 -1.819 -3.296", "H -0.299 2.553 1.134", "H -0.610 -0.804 -2.138", "H -2.106 -0.492 -1.923", "H -1.873 0.492 2.074", "H -3.258 0.999 2.591", "H -2.029 1.126 -0.622", "H -3.099 0.499 0.267"], "saddle 2": ["C 0.666 1.863 -0.930", "Si -0.071 0.849 0.457", "C -1.913 0.762 0.753", "O 0.822 -0.440 1.052", "O -0.529 -0.660 -1.271", "Si -1.660 -0.512 -2.415", "O 0.438 2.011 1.679", "O 0.019 1.654 3.027", "O -0.355 -2.827 0.166", "O 2.074 -0.139 3.413", "O 1.892 -1.389 -2.144", "H 1.475 1.302 -1.420", "H 1.075 2.816 -0.562", "H -0.094 2.083 -1.693", "H -2.453 1.209 -0.097", "H -2.255 -0.279 0.853", "H -2.198 1.313 1.661", "H 0.532 -1.343 0.804", "H -1.988 0.909 -2.735", "H -1.232 -1.145 -3.701", "H -2.952 -1.164 -2.036", "H 0.778 1.100 3.336", "H -0.510 -2.085 -0.495", "H 0.265 -3.429 -0.272", "H 1.739 -0.359 2.506", "H 2.957 0.235 3.274", "H 0.997 -1.088 -1.816", "H 2.484 -1.246 -1.392"], "the products' complex": ["C -1.045 -2.152 0.948", "Si 0.591 -1.690 0.204", "C 1.845 -3.052 0.232", "O 1.269 -0.363 0.875", "O 0.172 1.953 0.572", "Si 0.677 3.217 1.442", "O 0.129 -1.358 -1.409", "O 1.246 -0.858 -2.195", "O -2.304 -0.049 -1.995", "O -2.402 1.469 0.333", "O 0.720 1.727 -1.984", "H -1.514 -2.985 0.401", "H -1.739 -1.297 0.942", "H -0.899 -2.469 1.994", "H 2.133 -3.284 1.271", "H 1.434 -3.968 -0.221", "H 2.756 -2.769 -0.319", "H 0.815 0.543 0.786", "H 1.304 4.280 0.596", "H -0.440 3.875 2.187", "H 1.700 2.833 2.463", "H 1.079 0.135 -2.154", "H -1.458 -0.522 -1.860", "H -2.390 0.499 -1.180", "H -1.421 1.656 0.463", "H -2.644 0.885 1.067", "H 0.498 1.855 -1.007", "H -0.113 1.891 -2.452"]}, "run_times": ["search by a learned potential (OrbMol-v2) plus a model of solvation (28 atoms): 747 s on 32 vCPUs (Intel Xeon).", "convergence of saddles, with the descents to their ends, by B3LYP-D4 in C-PCM water, in PySCF, 2 runs (28 atoms): 665 to 818 s each on 8 vCPUs (AMD EPYC).", "relaxation of the lowest candidates by B3LYP-D4 in C-PCM water, in PySCF, 3 runs (28 atoms): 461 to 614 s each on 8 vCPUs (AMD EPYC, Intel Xeon).", "vibrations by B3LYP-D4 in C-PCM water, in PySCF, 6 runs (16 to 28 atoms): 156 to 1,504 s each on 16 vCPUs (AMD EPYC, Intel Xeon).", "search by a learned potential (OrbMol-v2) plus a model of solvation, 3 runs (12 to 16 atoms): 130 to 329 s each on 16 vCPUs (AMD EPYC, Intel Xeon).", "relaxation of the lowest candidates by B3LYP-D4 in C-PCM water, in PySCF, 5 runs (4 to 16 atoms): 17 to 162 s each on 4 vCPUs (AMD EPYC, Intel Xeon).", "vibrations by B3LYP-D4 in C-PCM water, in PySCF, 4 runs (4 to 14 atoms): 13 to 291 s each on 4 vCPUs (AMD EPYC).", "search by a learned potential (OrbMol-v2) plus a model of solvation, 2 runs (4 to 6 atoms): 18 to 60 s each on 4 vCPUs (AMD EPYC).", "def2-TZVPD single points in PySCF, in four functionals in SMD water, and in ωB97M-V also in C-PCM and a vacuum, 10 runs (4 to 28 atoms): 22 to 1,215 s each on 4 vCPUs (AMD EPYC, Intel Xeon)."]}